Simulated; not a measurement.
{"what": "Modifying a surface, as before an etch: OH replaced by Cl, on α-cristobalite SiO₂(101) with 4.9 single silanols per nm²", "coverage": "8 exchanges in the cell, which is 4.9 per nm², or 2 for each (1×1) cell of the unreconstructed face", "series": "The coverage changes, through 1, 2, 4, 6 and 8 in the cell.", "method": "Plane-wave PAW DFT in our DFT code, with a smooth cutoff centred on 570 eV, a Γ-centred 2×2 mesh, a dipole correction, and Gaussian smearing of 0.02 eV, extrapolated to zero. Slabs and gases were relaxed in r²SCAN+rVV10. RPBE, rev-vdW-DF2 and HSE06 are single points on the r²SCAN+rVV10 structures and lattice, and of those only rev-vdW-DF2 has dispersion. The cell keeps the untreated lattice, so a modified layer can be strained. Energies have no zero-point, thermal or spin–orbit terms, and none is a barrier. Each slab's energy had a search for lower electronic states, spin-polarised ones included (a lighter one in HSE06). Each gas is the lowest of a few shapes, in each functional's own lowest spin, which needn't be the measured ground state.", "starting_surface": "H₁₆O₆₄Si₃₂, over 163.2 Å². The slab was cut from the bulk crystal, with two sheets of tetrahedra. Its lowest layers are held at the bulk's places, and their cut bonds are capped with H. Its top was annealed with the learned potential PET-MAD-S 1.6, and r²SCAN+rVV10 then chose among several forms.", "search": "Basin hopping with short anneals, on the learned potentials PET-MAD-XS and PET-MAD-S (1.6), which have no spin, tried 14,261 structures, with the added atoms on the surface, in its bonds and beneath it. The lowest structures from other starting surfaces and with other added elements were also tried here, first on a learned potential. The surface's own atoms could move, but none was added or lost beyond the exchange, which fixes only the net composition. A structure didn't count if a molecule had come off (but for a hydride that hydrogen bonds hold), if two like added atoms had bonded, if one lay among the held atoms, or if it stood over 6 Å above the starting top. DFT calculated 5 of them and relaxed 5, with PET-MAD-S choosing the optimiser's steps. The lowest in this cell needn't be the real surface's form, nor one that it can reach.", "known_errors": "This surface's values haven't been checked against measurements. On elemental metals, r²SCAN+rVV10 overbound 14 measured adatoms by a mean 12% of their bonds (0.41 eV), and RPBE erred by 5%. Against nine measured enthalpies of reactions among main-group gases, the bare electronic energies were off by a mean 2% (0.16 eV) in r²SCAN+rVV10, 8% in RPBE, 5% in rev-vdW-DF2 and 2% in HSE06. Against four of tungsten's fluorides, which also lack spin–orbit coupling, r²SCAN+rVV10 overbound by a mean 7% (0.9 eV). Removal energies haven't been checked against measurements, and aren't etch rates. They can jump by several eV between coverages, with how well the hole heals. Of about 1,600 whose remaining atoms another calculation also reached, a fifth were over 10% lower with the rest in its lowest known form. RPBE's removal energies can be far below the others'. In one test each on Si, TiN and HfO₂, relaxing the slabs in RPBE at its own volume raised them by 1, 5 and 19% (up to 0.65 eV), which closed under a fifth of that difference. A second search, twice as hard and from another seed, ended over 0.05 eV a cell above or below the first in 3 of 78 plain overlayers, and in 33 of 76 rebuilt layers. Those 33 differed by a median 3% of the mean reaction energy (0.04 eV), and four by over 10%. On the same structures and one k-point, VASP differed from our DFT code by a mean 0.7% in both 173 reaction energies (0.01 eV) and 100 removal energies (0.03 eV).", "lowest_structure_in_r²SCAN+rVV10": "The added atoms lie on the surface, and break none of its back bonds.", "reaction_energies_eV (negative is downhill)": [{"reaction": "OH(surface) + HCl(g) → Cl(surface) + H₂O(g)", "mean_from_the_starting_surface": {"r²SCAN+rVV10": 0.19, "RPBE": 0.16, "rev-vdW-DF2": 0.17, "HSE06": 0.19}, "methods_on_its_sign": "they agree", "mean_from_6_to_8_in_the_cell": {"r²SCAN+rVV10": 0.21, "RPBE": 0.17, "rev-vdW-DF2": 0.18, "HSE06": 0.21}}, {"reaction": "OH(surface) + 1/2 Cl₂(g) → Cl(surface) + 1/2 O₂(g) + 1/2 H₂(g)", "mean_from_the_starting_surface": {"r²SCAN+rVV10": 1.72, "RPBE": 1.61, "rev-vdW-DF2": 1.74, "HSE06": 1.83}, "methods_on_its_sign": "they agree"}], "taking_off_an_atom": {"about": "The energy to take one atom of the surface into the gas, alone or with ligands from within 5 Å. PET-MAD-S ranked up to 12 unlike atoms that have enough within that reach, mostly with only their own and the nearest others, and DFT relaxed what the easiest of those left behind. That had no further search, so each value is an upper bound on its reaction's energy in this cell. A lone atom was taken from a modified site. Bonds and moves are net changes, since a like atom can drop into the hole. Only these products were tried.", "from_this_surface": [{"leaves_as": "SiCl₄(g)", "its_unpaired_electrons_in_r²SCAN+rVV10": 0, "energy_eV": {"r²SCAN+rVV10": 13.31, "RPBE": 11.17, "rev-vdW-DF2": 12.37, "HSE06": 12.77}, "methods_on_the_sign": "they agree", "bonds_cut": {"Si–O": 3, "Si–Cl": 3}, "net_bonds_gained_by_the_rest": {"Si–O": 1}, "its_ligands": "It had 1 of its 4 ligands, and took 3 from other atoms.", "atoms_tried": 1, "largest_move_of_the_rest_Å": 1.67}]}, "the_modified_layer": {"about": "All in r²SCAN+rVV10, as means over each group. For the surface's own atoms, two numbers are the values before and after the modification. Bonds are judged by distance. A back bond joins two of the starting surface's atoms, other than H and terminal groups, and counts as broken once it's 25% longer or another atom has gone into it. ICOHP (more negative for a stronger covalent bond, and not a bond energy) and the bond order ICOBI come from our DFT code's own, still provisional projection, and compare only between bonds of the same elements. Bader's charges are left out where their basins are in doubt. Löwdin's depend on the projection, and show only trends.", "added_atoms": [{"atoms": "8 Cl, bonded to 1 Si", "height_over_those_Å": 1.9, "Bader_charge_e": -0.78, "Löwdin_charge_e": -0.22, "Cl–Si": {"length_Å": 2.018, "ICOHP_eV": -8.34, "ICOBI": 0.92}}], "lowest_and_highest_added_atom_over_the_starting_top_Å": [-0.08, 0.38], "mean_distance_to_the_nearest_like_added_atom_Å": {"Cl": 3.71}, "the_surface's_atoms": [{"atoms": "8 Si, bonded to 1 Cl of the added atoms", "rise_Å": 0.01, "Bader_charge_e": [3.35, 3.3], "change_of_Löwdin_charge_e": -0.16, "back_bonds_an_atom": {"before": 3.0, "kept": 3.0}, "kept_back_bonds": {"to": "O", "length_Å": [1.618, 1.613], "ICOHP_eV": [-8.98, -8.83], "ICOBI": [0.752, 0.753]}}], "broken_back_bonds_in_the_cell": 0}, "levels_eV": {"about": "The edges are the highest filled and lowest empty levels on the mesh, from the vacuum over the top face. The whole slab's are often states of its untreated back. They are a thin slab's, which may be surface states, and aren't the bulk's ionisation energy or electron affinity.", "edges": {"r²SCAN+rVV10": {"before": {"whole_slab": [-8.3, -1.58]}, "after": {"whole_slab": [-8.56, -1.79]}}, "HSE06": {"before": {"whole_slab": [-9.16, -1.4]}, "after": {"whole_slab": [-9.26, -1.52]}}}, "rise_of_the_vacuum_level_over_the_held_atoms'_potential": {"r²SCAN+rVV10": 0.62, "RPBE": 0.62, "rev-vdW-DF2": 0.57, "HSE06": 0.6}}, "other_structures": {"others_that_r²SCAN+rVV10_relaxed_to_within_0.01_to_0.2_eV_a_cell": 3, "some_with_other_sites_or_bonds (which needn't be the next lowest)": [{"r²SCAN+rVV10_energy_above_this_one_eV_a_cell": 1.85, "added_atoms": "7 Cl bonded to 1 Si; 1 Cl bonded to 1 Si, with at least one of those over 0.6 Å above it. Broken bonds of the surface's own: 0."}]}, "structure": {"about": "Relaxed in r²SCAN+rVV10, in Cartesian Å, and without its 56 deepest atoms.", "cell": [[12.857, 0.0, 0.0], [-2.052, 12.692, 0.0], [0.0, 0.0, 28.0]], "added": ["Cl -0.43 5.25 10.70", "Cl 4.98 11.60 10.70", "Cl 3.30 2.08 10.70", "Cl 8.70 8.43 10.70", "Cl 1.27 11.09 10.25", "Cl 12.46 1.57 10.25", "Cl 5.00 7.91 10.25", "Cl 8.73 4.74 10.25"], "others": ["O 4.90 3.70 8.84", "O 8.63 0.52 8.84", "O 1.17 6.87 8.84", "O 10.30 10.04 8.84", "Si 5.26 12.29 8.83", "Si 3.58 2.77 8.83", "Si -0.15 5.95 8.83", "Si 8.98 9.12 8.83", "O 6.03 0.47 8.37", "O 7.70 9.99 8.37", "O 11.43 6.81 8.37", "O 2.30 3.64 8.37", "Si 1.35 10.50 8.32", "Si 12.53 0.98 8.32", "Si 5.08 7.32 8.32", "Si 8.81 4.15 8.32", "O -1.46 12.36 8.18", "O 2.27 9.18 8.18", "O 6.00 6.01 8.18", "O 9.73 2.84 8.18", "O 7.32 3.79 7.79", "O -0.13 10.14 7.79", "O 3.60 6.97 7.79", "O 11.05 0.62 7.79", "Si 5.85 4.45 7.78", "Si -1.61 10.80 7.78", "Si 2.12 7.63 7.78", "Si 9.58 1.28 7.78", "O 0.01 4.73 7.78", "O 5.41 11.08 7.77", "O 3.74 1.56 7.77", "O 9.14 7.90 7.77", "O 0.31 2.14 7.40", "O 1.99 11.65 7.40", "O 5.72 8.48 7.40", "O 9.44 5.31 7.40", "Si 6.45 9.92 7.35", "Si 4.78 0.40 7.35", "Si 1.05 3.57 7.35", "Si 10.18 6.74 7.35"]}, "second_code": {"method": "r²SCAN+rVV10 single points on the same structures, in our DFT code and in VASP (600 eV), in eV. Both use one k-point, so they compare the codes and aren't converged values.", "OH(surface) + HCl(g) → Cl(surface) + H₂O(g)": {"our DFT code": 0.2, "VASP": 0.2}, "taking off SiCl₄(g)": {"our DFT code": 13.31, "VASP": 13.39}}, "run_times": ["r²SCAN+rVV10 relaxation of the starting surface in our DFT code, with other functionals' single points (112 atoms): 327 s on 16 vCPUs (AMD EPYC).", "r²SCAN+rVV10 relaxations of a gas in our DFT code, with other functionals' single points, 6 runs (2 to 5 atoms): 29 to 800 s each on 8 vCPUs (AMD EPYC).", "r²SCAN+rVV10 relaxations with the treatment undone, in our DFT code (112 atoms): 583 s on 16 vCPUs (AMD EPYC).", "HSE06 single points in our DFT code, from r²SCAN+rVV10's states (112 atoms): 36 s on one H100.", "basin hopping on the learned potentials PET-MAD-XS and PET-MAD-S (1.6), 2 runs (104 atoms): 1,178 to 1,707 s each on 16 vCPUs (AMD EPYC).", "r²SCAN+rVV10 relaxations of a coverage's candidates in our DFT code, with other functionals' single points (104 atoms): 633 s on 16 vCPUs (AMD EPYC).", "relaxations with a learned potential, and not DFT (104 atoms): 1 s on one shared H100.", "r²SCAN+rVV10 relaxations of the surfaces that products leave behind, in our DFT code, with other functionals' single points (99 atoms): 352 s on 16 vCPUs (AMD EPYC).", "HSE06 single points in our DFT code, from r²SCAN+rVV10's states (104 atoms): 57 s on one H200.", "single point with r²SCAN+rVV10 in our DFT code, 3 runs (99 to 112 atoms): 38 to 39 s each on 16 vCPUs (AMD EPYC)."]}